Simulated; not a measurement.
{"formula": "C16H13IN2O", "space_group": "P-1", "property": "effective masses", "method": {"name": "r²SCAN+rVV10 without spin–orbit coupling or phonons, as the bare bands' conductivity masses, averaged over each edge's carriers at 300 K", "program": "The DFT code and BoltzTraP2 26.3.1"}, "notes": ["A carrier's mass is the harmonic mean over directions.", "The distance to the next band is the least at one k-point, among the states within 0.1 eV of the edge.", "A density-of-states mass gives the effective density of states at 300 K, and can lie under the conductivity mass where a band isn't parabolic.", "Spin–orbit coupling on its heavy atoms can change the masses markedly.", "Values are capped at 50 mₑ. A heavier mass is only rough, and the interpolation's noise can make it far too light.", "Coordinates of k are in the reciprocal axes of the conventional cell.", "The remaining notes are on the crystal's structure and ground state.", "In a crystal of molecules, the gap in r²SCAN+rVV10 was typically 35 to 45% narrower than by G₀W₀ in our tests."], "caution": "Some of these results are doubtful; see the notes after them.", "values": {"electron_mass_mₑ": 20, "electron_masses_by_direction_mₑ": {"at 19° from a": 12, "at 18° from b": 30, "at 15° from the normal to the ab plane": 35}, "electron_density_of_states_mass_mₑ": 12, "effective_density_of_conduction_states_at_300_K_per_cm3": 1e+21, "conduction_bottom_at": "near k = (0.32, 0.32, 0.15)", "distance_to_the_next_conduction_band_eV": 0.0, "hole_mass_mₑ": 10, "hole_masses_by_direction_mₑ": {"along [110]": 5.0, "at 4° from [1−10]": 12, "at 4° from the normal to the ab plane": "over 50"}, "hole_density_of_states_mass_mₑ": 8.8, "effective_density_of_valence_states_at_300_K_per_cm3": 6.6e+20, "valence_top_at": "zone-boundary point k = (0.5, 0, −0.5)", "distance_to_the_next_valence_band_eV": 0.0}, "structure": {"cell": {"a": 8.256, "b": 8.544, "c": 9.891, "alpha": 102.16, "beta": 95.86, "gamma": 95.49}, "sites": [["C", "2i", 0.0226, 0.448, 0.3224], ["C", "2i", 0.0424, 0.1913, 0.3516], ["C", "2i", 0.1166, 0.0606, 0.3778], ["C", "2i", 0.1348, 0.3689, 0.7195], ["C", "2i", 0.1362, 0.3391, 0.3593], ["C", "2i", 0.1402, 0.7946, 0.6825], ["C", "2i", 0.1845, 0.9532, 0.9309], ["C", "2i", 0.2301, 0.9313, 0.797], ["C", "2i", 0.2478, 0.5302, 0.7369], ["C", "2i", 0.2632, 0.0797, 0.036], ["C", "2i", 0.2867, 0.0812, 0.4122], ["C", "2i", 0.305, 0.36, 0.3936], ["C", "2i", 0.3557, 0.0364, 0.7696], ["C", "2i", 0.3802, 0.2286, 0.4203], ["C", "2i", 0.3893, 0.1853, 0.0099], ["C", "2i", 0.4345, 0.1614, 0.8765], ["H", "2i", 0.0465, 0.9446, 0.3705], ["H", "2i", 0.0883, 0.8702, 0.953], ["H", "2i", 0.1298, 0.3344, 0.8197], ["H", "2i", 0.1766, 0.2696, 0.6481], ["H", "2i", 0.1496, 0.7183, 0.4789], ["H", "2i", 0.2282, 0.0957, 0.1401], ["H", "2i", 0.3247, 0.5285, 0.6529], ["H", "2i", 0.3252, 0.5619, 0.837], ["H", "2i", 0.3459, -0.0212, 0.4313], ["H", "2i", 0.3759, 0.4748, 0.3974], ["H", "2i", 0.3905, 0.0195, 0.6658], ["H", "2i", 0.4501, 0.283, 0.0929], ["H", "2i", 0.5125, 0.2395, 0.4446], ["O", "2i", 0.2217, 0.7838, 0.5638], ["N", "2i", 0.0314, 0.6017, 0.3341], ["N", "2i", 0.1256, 0.6413, 0.7291], ["I", "2i", 0.3694, 0.6885, 0.1682]], "relaxed_in": "r²SCAN+rVV10", "starting_structure": "a measured one from the Crystallography Open Database"}, "ground_state": {"method": "r²SCAN+rVV10", "program": "dft", "energy_above_hull_meV_per_atom": 240, "magnetic_order": "none"}, "notes_on_the_results": {"notes": ["Holes, whose edge lies at the zone-boundary point k = (0.5, 0, −0.5): 5.04 mₑ along [110], 12.0 at 4° from [1−10] and 100 at 4° from the normal to the ab plane, with a harmonic mean of 10.3. Their density-of-states mass, with all bands and valleys, is 8.80 mₑ. At the edge's own wavevector, the next band lies 0.03 eV lower. Among the states within 0.1 eV of the edge, that vertical distance falls to zero.", "HSE06 puts the valence top at zone-boundary point k = (0.5, 0, 0), so the holes' masses may differ from these.", "The remaining notes are on the crystal's structure and ground state.", "Its volume ends 6% smaller than in the measured structure from which it began. The calculation leaves out thermal and zero-point expansion."], "on_the_method": {"known_error": "We have no test on crystals of molecules or on bands as narrow as its electrons' and holes', whose masses depend strongly on the functional, and whose real carriers often hop as small polarons."}}, "run_times": {"this_property": ["r²SCAN+rVV10 single point with band energies, 5 runs (66 atoms, 18 k-points): from 14 s (bands at 1 k-point) to 1.7 min (bands at 320 k-points) on 16 vCPUs (Intel Xeon), summing to 5.0 min.", "BoltzTraP2, band interpolation and Boltzmann transport (66 atoms, 5 bands, 295 irreducible k-points): 3 s on 4 vCPUs (Intel Xeon).", "Together these used 81 vCPU-minutes."]}}